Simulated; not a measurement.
{"formula": "AgAuO2", "space_group": "P2_1/c", "property": "point defect", "of": {"defect": "Ag on Au's site"}, "method": {"name": "HSE06 supercell at one k-point, with the atoms held where r²SCAN left them after a search in PBEsol, and corrected for its size", "program": "VASP 6.6.1, with our DFT code for the band gap and the permittivities, and pydefect 0.10.1 for the correction"}, "notes": ["Charges from 0 to −4 were calculated, in a supercell of 64 atoms whose images lie 10.3 Å apart. There, at one mean-value k-point, away from Γ, VASP relaxed 15 defect structures with PBEsol, and then, with r²SCAN, the best at each charge that the defect held. A relaxation stops, often at its first step in the second functional, once it is predicted to gain under 4 meV more in the first or 8 meV in the second, and that gain is counted. One that runs out of steps may have up to 50 meV left. The size correction (after Kumagai and Oba) uses a static permittivity of 8.6 to 17.8 by axis.", "Each charge's spin was chosen at a k-point that splits degenerate levels, and in PBEsol unless another came close there, so a higher one may be the true one. Only the nearest neighbours are listed, so longer bonds may be left out.", "The remaining notes are on the crystal's structure and ground state.", "r²SCAN puts Cu's and Ag's filled d levels too high, so such a compound's gap is typically 0.8 to 1.5 eV too narrow, and can close."], "caution": "Some of these results are doubtful; see the notes after them.", "values": {"host_band_gap_eV": 1.81, "stable_charges": [0, -1], "further_charges_may_be_stable": true, "transition_levels": [{"charges": "0/-1", "above_valence_band_eV": 1.32, "below_conduction_band_eV": 0.49}]}, "structure": {"cell": {"a": 5.663, "b": 3.852, "c": 5.478, "beta": 104.6}, "sites": [["Ag", "2a", 0, 0, 0], ["Au", "2d", 0.5, 0, 0.5], ["O", "4e", 0.3021, 0.2062, 0.7202]], "relaxed_in": "r²SCAN", "starting_structure": "a calculated one from the Materials Project"}, "ground_state": {"method": "r²SCAN", "program": "our DFT code", "energy_above_hull_meV_per_atom": 0, "magnetic_order": "none"}, "notes_on_the_results": {"notes": ["VASP then ran HSE06 on two of the defect's structures and on the perfect cell, with the atoms held. Those are the states that were stable in r²SCAN or might become so, with any other spin that lay lowest in PBEsol but that neither of the two could hold, and the hybrid hasn't tested any other charge. The valence-band top is the perfect cell's highest level, moved by r²SCAN's step from its k-point to the true top, and the gap of 1.8 eV is HSE06's by our DFT code. These values leave out spin–orbit coupling, which widens the ground state's gap by 0.03 eV.", "As the Fermi level rises through the gap, the defect's charge goes from 0 to −1. (0/−1) lies 1.32 eV above the valence-band top and 0.49 eV below the conduction-band bottom. No positive state was found to be stable in the gap.", "Counting from the valence-band top, the study from r²SCAN's energies, in the same gap, has (0/−1) at 1.44 eV.", "At a charge of −1, with one unpaired electron and 44% of the atoms' spin on one Ag, it has 4 O at 2.10 Å, where Au had 4 O at 2.01 Å. At a charge of 0, it has 4 O at 2.03 Å, where Au had 4 O at 2.01 Å.", "At a charge of −1, HSE06 leaves a force of 0.7 eV/Å, net of any in the perfect cell, on an atom, so that state might gain up to some tenths of an eV by relaxing.", "Where Ag has a partly filled d or f shell, its levels are less sure, since its structures and spins come from semilocal functionals, and a hybrid too can misplace such a shell. No run was made at a positive charge, since the search stops where PBEsol shows no level of the defect's own for more holes, so such a state isn't ruled out.", "The remaining notes are on the crystal's structure and ground state.", "Only estimates put some other structures of this formula higher, so one may still be lower. They rest partly on a stored DFT result in VASP's r²SCAN, shifted by a fit to the scale of our DFT code's r²SCAN, and partly on a structure that a learned potential relaxed, and DFT didn't."], "on_the_method": {"known_error": "This sort of defect wasn't checked systematically, but donors' levels deeper than 0.1 eV were 0.3 eV from measured ones on average, and anion vacancies' 0.5 eV."}}, "run_times": {"this_property": ["Our DFT code, r²SCAN single point (8 atoms, 90 k-points): 6 s on 4 vCPUs (AMD EPYC).", "Our DFT code, HSE06 single point with band energies (8 atoms, 147 k-points, bands at 3 k-points): 68 s on 16 vCPUs (AMD EPYC).", "Our DFT code, r²SCAN single point with band energies (8 atoms, 160 k-points, bands at 4 k-points): 8 s on 4 vCPUs (AMD EPYC).", "Our DFT code, r²SCAN DFPT Γ-point phonons, permittivity and Born charges with their ground state (8 atoms, 210 k-points, further k-points of its own for the field's response): 49 s on 16 vCPUs (AMD EPYC).", "pydefect, finite-size charge corrections, 16 runs: 2 to 3 s each on 4 vCPUs (AMD EPYC), summing to 39 s.", "Its runs, timed or not, include those on the perfect crystal, and the semilocal search for the defect's structures."]}}